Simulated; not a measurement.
{"formula": "YAg3Pd4O12", "space_group": "Im-3", "property": "optical response and colour of a metal", "method": {"name": "r²SCAN", "program": "dft", "known_error": "In our tests on 21 metals, its reflectance near 633 nm missed the measured one by 4 percentage points in the median, but by 19 to 28 in copper, TiN and AuAl₂, and in an earlier test by 38 in VN."}, "notes": ["The spectrum is that of independent particles, without local fields or spin–orbit coupling. The free electrons' damping isn't calculated, but taken as 0.1 eV. The transitions between bands are smeared by 0.1 eV, and their lifetimes, which would smooth peaks and dips, are left out.", "A reflectance is a flat surface's at normal incidence, and the colour is that of its mirror reflection in daylight. They and ε are means over polarisations. The film is free-standing and has that mean ε, and the sunlight is AM1.5G. The sphere is far smaller than the wavelength, and a value for a range is a mean over photon energy. The dip is the lowest clear local minimum from 390 to 750 nm, and its place is only rough.", "The lowest plasmon is taken as the first energy at which ε₁ rises through zero with an ε₂ under 2, or under 5 if that zero is sharp."], "caution": "The crystal's structure or ground state is in some doubt; see the notes after the results.", "structure": {"cell": {"a": 7.678}, "sites": [["Ag", "6b", 0, 0.5, 0.5], ["Y", "2a", 0, 0, 0], ["Pd", "8c", 0.25, 0.25, 0.25], ["O", "24g", 0, 0.1703, 0.2897]], "relaxed_in": "r²SCAN", "starting_structure": "a calculated one from the Open Quantum Materials Database"}, "values": {"unscreened_plasma_energy_of_free_electrons_eV": 3.14, "lowest_plasmon_eV": null, "interband_onset_eV": null, "reflectance_percent": {"450 nm": 38, "550 nm": 45, "633 nm": 40, "650 nm": 39}, "permittivity_at_633_nm": {"ε1": 7.2, "ε2": 12}, "dip_in_reflectance": {"wavelength_nm": 430, "reflectance_percent": 37}, "interband_ε2": {"0.5 eV": 22, "0.75 eV": 6.4, "1 eV": 4.7, "1.25 eV": 7.4, "1.5 eV": 10, "2 eV": 13, "3 eV": 11, "5 eV": 3.3}, "colour_CIELAB": {"L*": 72, "a*": -5, "b*": 5, "C*": 7}, "sunlight_absorbed_by_an_opaque_piece_percent": 56, "daylight_through_a_10_nm_film_percent": 32, "absorption_of_a_small_sphere_in_water_um2_per_um3": {"400 to 700 nm": 17, "700 to 1350 nm": 9.7}, "mean_interband_ε2_from_800_to_2500_nm": 8.5}, "ground_state": {"method": "r²SCAN", "program": "dft", "energy_above_hull_meV_per_atom": 72, "magnetic_order": "none"}, "notes_on_the_results": {"notes": ["The mean ε₁ first rises through zero at 1.05 eV, but with an ε₂ of 5.4 that is too damped to count as a plasmon. The mean ε has no plasmon up to 24 eV.", "Up to 8 eV, the mean ε₂ of the transitions between bands has a local peak of 15 at 2.2 eV. It is already over 1 at 0.3 eV, the lowest energy that is looked at, so no onset is given.", "Between 0.5 and 5 eV, a small sphere of it in water absorbs with its most prominent peak at 4.24 eV, where its cross-section for each volume is 82 μm² per μm³ and ε is −1.2 + 4.2i. The sphere's plasmon needs ε₁ near −3.5 and a small ε₂.", "The remaining notes are on the crystal's structure and ground state.", "By the formula's charges, there are holes on its Ag or its anions, which r²SCAN may spread too far. So the real crystal may have moments or a gap, as most other salts with such holes do in our calculations."]}, "run_times": {"this_property": ["r²SCAN single point with independent-particle optics (20 atoms, 256 k-points, 208 bands, k·p interpolation between the k-points): 1.9 min on 4 vCPUs (Intel Xeon)."]}}